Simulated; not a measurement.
{"material": "amorphous SiO₂/largely crystalline HfO₂ with an oxide layer of 50% Gd and 50% Y", "family": "dipole layers between amorphous silica and largely crystalline hafnia", "design": {"dopant": "Y", "codopant": "Gd", "share": 50}, "added_cations_1e14_per_cm2": {"Gd": 3.63, "Y": 3.63}, "method": "Learned potentials made this structure. NEP89 quenched the two films, and PET-MAD relaxed them, and then, with every mass set to 25 u, melted the middle of the stack at 5000 K, held it at 3200 K for 4.5 ps, cooled it to 1400 K in 9 ps and then to 100 K, and relaxed it. r²SCAN in VASP at 420 eV (PAW, Γ point, dipole correction) then relaxed it for up to 12 steps, towards 0.12 eV/Å. Atoms tagged 0 stayed where the potentials put them, and those tagged 2 moved as one body. A threshold shift is the vacuum step of a blank, which is the same stack with a layer of HfO₂, less this stack's. The learned potential is poor for open 4f shells, so it melted Y in place of Gd, and only the DFT relaxation tells the two apart. There Gd is trivalent, with its 4f electrons held in the core, so their levels are left out of the gap. Our DFT code has no PAW file of Eu, Gd or Yb with 4f in the core, so VASP calculated these cells. The undoped ones are our DFT code's.", "check_against_measurements": "This method missed its check: for six elements, differences between mean shifts were 0.32 V off, where 0.25 was allowed and predicting no change gives 0.44. That supports a large change's direction, and not its size. The other quantities are unchecked. Measured with Gd alone, in other stacks: about −0.35 V from a cap of unknown dose, though +0.11 V without the gate's silicon overlayer (Caraveo-Frescas et al., Applied Physics Letters, 2012). Measured with Y alone, in other stacks: −0.14 V for 0.1 nm of its oxide, and −0.22 V for 0.7 nm (Zheng et al., IEEE Transactions on Electron Devices, 2022).", "limits": "There is no silicon channel, gate metal or fixed charge, and the layer was put at the interface by hand. The potentials have no explicit long-range electrostatics. PET-MAD's energies favour large dipoles more than r²SCAN's do, so it probably exaggerates differences between layers. The slab's free faces can set its gap. The melt's height is fixed by an assumed volume for each oxide, which the added thickness mostly repeats.", "note": "This is one small glass. Its step scatters from glass to glass by 0.6 to 1.2 V, depending on the layer, so only the mean of many is a prediction. A state's shares are of its weight inside VASP's PAW spheres, and another division would give other shares.", "zero_of_the_shifts": "The blank only adds HfO₂ to HfO₂, which should shift nothing, yet its vacuum step lies 0.26 ± 0.05 V from that of the stack with no layer, for an unknown cause. So the zero of these shifts is unsure by about that much, and those from the blank were mostly more negative than the measured ones.", "threshold_shift_of_all_cells_V": {"mean": -0.5, "standard_error": 0.072, "cells": 128, "mean_from_the_stack_with_no_layer": -0.236}, "r2SCAN": {"vacuum_step_hafnia_less_silica_eV": -0.092, "slab_gap_eV": 3.853, "highest_filled_state_shares": {"O": 0.95, "Si": 0.0, "Hf": 0.05, "Y": 0.0, "Gd": 0.0}, "lowest_empty_state_shares": {"O": 0.29, "Si": 0.07, "Hf": 0.28, "Y": 0.22, "Gd": 0.13}, "threshold_shift_V": -1.516, "largest_force_left_eV_per_angstrom": 0.171, "dopants": {"Gd": {"effective_coordination_number": 5.28, "oxygen_bond_angstrom": 2.284, "share_of_its_oxygens_on_Si": 0.41, "share_of_its_oxygens_on_Hf": 0.64}, "Y": {"effective_coordination_number": 5.46, "oxygen_bond_angstrom": 2.266, "share_of_its_oxygens_on_Si": 0.36, "share_of_its_oxygens_on_Hf": 0.59}}, "Si_O_Si_bridges": 42, "oxygens_on_one_Si": 12, "O_O_bonds": 0}, "structure_from_the_learned_potentials": {"cell_angstrom": [10.5, 10.5, 29.0], "elements": "O O O Si O Si O Si O O O Si Si O Si O Si O O Si O O O Si Si O O O Si Si O Si O Si O Si O Si O Si O O Si O Si O O O O Si O O O O O O O O O O Si O Si O Si O O O O O Si O Hf Hf O Hf O O O O O O Hf O Hf Hf O Hf O Hf O O O O O Hf Hf Hf O O Hf O Hf O O O O Hf Hf O O O Hf O O O Hf O O Hf O O O Hf O O O O O O Hf O Hf O O O Hf O O Hf O O Hf O Y O O Y O O Gd O O O O Gd Y O O O O Y Gd Gd", "tags": "11101001101000111110100100000011100101010110010010110101001111001000111022211212212212111122111211121212112121212212112221222121211121221212122111111111111111111111", "positions_angstrom": [[2.678, 5.743, 9.891], [3.967, 1.433, 11.7], [2.212, 0.05, 9.927], [3.048, 6.274, 8.388], [5.715, 5.694, 9.712], [3.704, 4.766, 5.923], [3.866, 1.414, 7.433], [3.523, 0.118, 10.82], [8.702, 8.458, 11.408], [5.513, 8.206, 5.308], [6.414, 4.001, 11.807], [8.765, 9.824, 6.241], [5.03, 0.634, 8.25], [2.208, 0.648, 5.484], [2.294, 8.563, 12.882], [4.713, 0.083, 9.733], [5.654, 7.152, 8.96], [6.354, 8.789, 12.641], [8.425, 1.301, 9.761], [8.962, 6.721, 6.432], [6.42, 6.699, 15.7], [8.94, 5.704, 7.712], [10.147, 10.12, 5.396], [2.343, 4.647, 11.021], [7.987, 1.631, 8.227], [7.657, 6.452, 5.461], [0.04, 3.918, 8.869], [5.44, 9.821, 7.358], [5.764, 9.775, 5.751], [8.961, 4.293, 8.508], [3.342, 9.502, 11.968], [7.14, 8.015, 11.454], [0.445, 1.433, 8.937], [3.611, 1.467, 5.833], [2.461, 5.691, 5.32], [6.773, 5.234, 16.262], [8.666, 0.412, 7.43], [8.954, 1.389, 11.276], [1.766, 6.825, 7.567], [0.923, 10.393, 8.978], [6.324, 6.992, 7.505], [8.084, 4.53, 9.853], [3.506, 2.644, 12.704], [6.371, 1.542, 8.3], [6.106, 6.777, 5.9], [0.857, 8.466, 12.068], [8.414, 3.063, 7.578], [5.112, 5.533, 5.497], [10.431, 9.364, 9.723], [1.471, 6.856, 5.958], [6.414, 8.18, 9.974], [9.94, 0.19, 11.922], [4.819, 0.511, 5.156], [1.118, 5.068, 11.991], [8.879, 8.308, 6.837], [3.542, 4.133, 12.035], [3.632, 4.993, 7.543], [3.628, 3.132, 5.51], [10.055, 2.619, 11.18], [7.712, 1.496, 12.258], [10.125, 9.169, 11.295], [7.226, 6.401, 11.717], [1.202, 9.896, 5.903], [1.726, 8.403, 5.423], [6.828, 5.107, 10.758], [1.096, 9.805, 7.507], [4.09, 7.516, 8.586], [7.354, 10.024, 5.424], [1.905, 9.366, 14.273], [2.003, 3.196, 10.302], [0.528, 2.76, 9.852], [10.402, 6.494, 5.69], [4.104, 9.437, 23.41], [9.361, 9.432, 23.422], [5.25, 0.684, 23.844], [3.056, 9.508, 19.652], [4.186, 4.092, 20.024], [0.324, 2.432, 22.025], [9.752, 2.724, 18.026], [5.576, 5.936, 22.025], [5.247, 4.187, 23.839], [4.182, 7.853, 19.679], [4.1, 5.933, 23.409], [8.107, 2.432, 21.839], [5.76, 0.706, 18.639], [1.442, 0.684, 22.307], [7.185, 5.466, 17.872], [0.497, 4.299, 18.606], [1.906, 2.806, 18.022], [8.324, 5.947, 19.68], [0.327, 9.434, 22.027], [8.102, 5.936, 21.838], [1.722, 0.704, 20.02], [1.681, 4.131, 20.221], [4.64, 5.797, 18.314], [1.436, 7.683, 22.303], [5.628, 4.08, 18.582], [3.036, 2.412, 19.709], [4.357, 9.885, 17.823], [2.81, 0.689, 23.783], [0.43, 7.633, 18.613], [0.004, 7.678, 23.837], [3.217, 6.003, 19.716], [5.246, 7.684, 23.84], [5.496, 4.194, 16.412], [6.967, 0.727, 20.24], [8.065, 0.684, 23.8], [3.205, 9.558, 16.15], [4.101, 2.433, 23.412], [4.269, 0.673, 20.022], [2.849, 5.93, 21.82], [9.422, 0.693, 19.712], [1.438, 4.182, 22.305], [2.855, 9.445, 21.822], [1.919, 2.364, 13.14], [5.582, 9.437, 22.03], [8.449, 2.44, 19.744], [6.961, 4.183, 20.152], [2.807, 4.185, 23.778], [9.358, 2.43, 23.422], [0.322, 5.931, 22.022], [7.005, 7.573, 19.978], [8.061, 7.684, 23.795], [6.692, 4.184, 22.321], [0.003, 4.181, 23.839], [7.094, 2.315, 18.144], [2.854, 2.432, 21.821], [9.508, 4.217, 20.033], [2.807, 7.686, 23.772], [9.745, 9.188, 18.128], [8.362, 9.372, 19.647], [9.521, 7.618, 20.079], [9.356, 5.93, 23.421], [6.946, 9.603, 18.18], [8.06, 4.183, 23.795], [8.11, 9.442, 21.839], [0.88, 4.009, 13.681], [0.008, 0.681, 23.842], [1.709, 7.794, 20.187], [6.696, 0.685, 22.324], [1.861, 9.224, 17.894], [5.581, 2.434, 22.031], [6.691, 7.685, 22.322], [1.794, 5.958, 18.306], [0.423, 0.651, 18.037], [4.754, 9.796, 14.804], [4.438, 2.447, 13.989], [5.003, 7.636, 14.285], [9.793, 5.969, 18.153], [3.931, 7.735, 16.194], [0.728, 0.764, 14.396], [4.494, 2.36, 18.095], [9.954, 0.754, 16.023], [1.914, 4.255, 15.251], [7.002, 1.711, 14.779], [5.557, 7.753, 17.912], [7.578, 3.369, 13.473], [3.133, 7.26, 13.207], [2.352, 0.984, 15.89], [9.78, 2.96, 14.128], [7.911, 4.435, 15.436], [3.413, 2.952, 16.127], [8.472, 2.31, 16.251], [5.845, 0.534, 13.451]]}, "structure_after_r2SCAN": {"cell_angstrom": [10.5, 10.5, 29.0], "elements": "O O O Si O Si O Si O O O Si Si O Si O Si O O Si O O O Si Si O O O Si Si O Si O Si O Si O Si O Si O O Si O Si O O O O Si O O O O O O O O O O Si O Si O Si O O O O O Si O Hf Hf O Hf O O O O O O Hf O Hf Hf O Hf O Hf O O O O O Hf Hf Hf O O Hf O Hf O O O O Hf Hf O O O Hf O O O Hf O O Hf O O O Hf O O O O O O Hf O Hf O O O Hf O O Hf O O Hf O Y O O Y O O Gd O O O O Gd Y O O O O Y Gd Gd", "tags": "11101001101000111110100100000011100101010110010010110101001111001000111022211212212212111122111211121212112121212212112221222121211121221212122111111111111111111111", "positions_angstrom": [[2.657, 5.77, 9.876], [3.956, 1.436, 11.666], [2.2, 0.045, 9.935], [3.048, 6.274, 8.388], [5.693, 5.68, 9.68], [3.704, 4.766, 5.923], [3.866, 1.414, 7.433], [3.524, 0.11, 10.807], [8.75, 8.373, 11.388], [5.513, 8.206, 5.308], [6.372, 3.953, 11.745], [8.765, 9.824, 6.241], [5.03, 0.634, 8.25], [2.208, 0.648, 5.484], [2.337, 8.518, 12.84], [4.71, 0.068, 9.719], [5.652, 7.147, 8.954], [6.401, 8.782, 12.58], [8.449, 1.299, 9.748], [8.962, 6.721, 6.432], [6.562, 6.808, 15.551], [8.94, 5.704, 7.712], [10.147, 10.12, 5.396], [2.358, 4.653, 10.988], [7.987, 1.631, 8.227], [7.657, 6.452, 5.461], [0.04, 3.918, 8.869], [5.44, 9.821, 7.358], [5.764, 9.775, 5.751], [8.961, 4.293, 8.508], [3.371, 9.478, 11.933], [7.176, 7.981, 11.421], [0.47, 1.434, 8.895], [3.611, 1.467, 5.833], [2.461, 5.691, 5.32], [6.94, 5.345, 16.103], [8.666, 0.412, 7.43], [9.009, 1.378, 11.252], [1.766, 6.825, 7.567], [0.923, 10.391, 8.973], [6.324, 6.992, 7.505], [8.075, 4.516, 9.844], [3.542, 2.686, 12.646], [6.371, 1.542, 8.3], [6.106, 6.777, 5.9], [0.895, 8.436, 12.029], [8.414, 3.063, 7.578], [5.112, 5.533, 5.497], [10.431, 9.345, 9.691], [1.471, 6.856, 5.958], [6.452, 8.159, 9.943], [9.961, 0.145, 11.882], [4.819, 0.511, 5.156], [1.125, 5.049, 11.95], [8.879, 8.308, 6.837], [3.586, 4.162, 11.962], [3.632, 4.993, 7.543], [3.628, 3.132, 5.51], [10.131, 2.579, 11.156], [7.778, 1.521, 12.23], [10.151, 9.12, 11.264], [7.213, 6.361, 11.681], [1.202, 9.896, 5.903], [1.726, 8.403, 5.423], [6.794, 5.075, 10.721], [1.096, 9.805, 7.507], [4.09, 7.516, 8.586], [7.354, 10.024, 5.424], [1.978, 9.323, 14.23], [2.051, 3.206, 10.236], [0.573, 2.754, 9.817], [10.402, 6.494, 5.69], [4.293, 9.535, 23.221], [9.55, 9.53, 23.233], [5.44, 0.782, 23.655], [3.237, 9.598, 19.505], [4.371, 4.172, 19.848], [0.514, 2.53, 21.836], [9.935, 2.82, 17.89], [5.765, 6.034, 21.836], [5.436, 4.285, 23.65], [4.347, 7.945, 19.505], [4.289, 6.032, 23.22], [8.296, 2.531, 21.65], [5.93, 0.806, 18.484], [1.631, 0.782, 22.118], [7.366, 5.559, 17.704], [0.675, 4.395, 18.451], [2.082, 2.893, 17.879], [8.512, 6.042, 19.516], [0.516, 9.532, 21.838], [8.291, 6.034, 21.649], [1.909, 0.796, 19.852], [1.872, 4.23, 20.044], [4.817, 5.882, 18.163], [1.626, 7.781, 22.114], [5.803, 4.173, 18.42], [3.221, 2.5, 19.55], [4.523, 9.979, 17.665], [3.0, 0.787, 23.594], [0.597, 7.718, 18.472], [0.193, 7.777, 23.648], [3.394, 6.088, 19.545], [5.435, 7.783, 23.652], [5.681, 4.287, 16.246], [7.14, 0.83, 20.069], [8.254, 0.783, 23.612], [3.307, 9.604, 16.067], [4.29, 2.532, 23.223], [4.448, 0.764, 19.856], [3.039, 6.029, 21.632], [9.582, 0.793, 19.54], [1.627, 4.28, 22.116], [3.044, 9.543, 21.633], [1.962, 2.433, 13.092], [5.771, 9.535, 21.841], [8.626, 2.548, 19.588], [7.143, 4.288, 19.974], [2.996, 4.284, 23.589], [9.548, 2.528, 23.233], [0.511, 6.029, 21.833], [7.194, 7.675, 19.783], [8.25, 7.783, 23.606], [6.881, 4.283, 22.132], [0.193, 4.279, 23.651], [7.251, 2.423, 18.015], [3.043, 2.53, 21.632], [9.693, 4.323, 19.868], [2.997, 7.784, 23.584], [9.923, 9.27, 17.986], [8.539, 9.47, 19.476], [9.701, 7.704, 19.919], [9.545, 6.028, 23.232], [7.138, 9.743, 18.012], [8.25, 4.282, 23.606], [8.3, 9.54, 21.65], [0.876, 4.044, 13.657], [0.197, 0.78, 23.653], [1.89, 7.889, 20.019], [6.885, 0.784, 22.136], [2.021, 9.301, 17.765], [5.77, 2.533, 21.842], [6.88, 7.784, 22.133], [1.965, 6.049, 18.155], [0.592, 0.74, 17.907], [4.827, 9.82, 14.708], [4.501, 2.498, 13.91], [5.05, 7.652, 14.201], [9.969, 6.058, 17.994], [4.004, 7.78, 16.086], [0.793, 0.751, 14.267], [4.668, 2.447, 17.932], [10.054, 0.793, 15.924], [1.91, 4.252, 15.217], [7.034, 1.761, 14.729], [5.757, 7.856, 17.759], [7.572, 3.402, 13.414], [3.18, 7.208, 13.115], [2.434, 1.016, 15.776], [9.817, 2.937, 14.036], [8.077, 4.567, 15.247], [3.504, 2.998, 16.042], [8.611, 2.396, 16.136], [5.896, 0.567, 13.359]]}, "run_times": ["melt and quench of 2 cells with the learned potential PET-MAD, 64 runs (164 atoms): 1,919 to 4,267 s each on 4 vCPUs (AMD EPYC, Intel Xeon).", "r²SCAN relaxation in VASP, 128 runs (164 atoms): 941 to 3,904 s each on 16 vCPUs (AMD EPYC, Intel Xeon).", "HSE06 single point in VASP, 4 runs (164 atoms): 1,253 to 2,311 s each on 16 vCPUs (AMD EPYC, Intel Xeon)."]}